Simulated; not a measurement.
{"material": "amorphous Zr₀.₉Ta₀.₁O₂.₀₅ on Si", "family": "amorphous insulators on silicon, germanium and other cubic channels", "design": {"channel": "Si", "host": "Zr", "guest": "Ta", "share": 0.1, "nitrogen": 0}, "what": "one periodic stack of amorphous Zr₀.₉Ta₀.₁O₂.₀₅ and Si(001), with two interfaces", "formula": "Ta4Zr32O90Si88", "method": "A stack is periodic, with two abrupt interfaces on Si(001), and has no native oxide, interlayer, hydrogen or fixed charge. The insulator has just enough extra anions to take the electrons of the faces' cut bonds. The insulator was melted and quenched between the faces by the learned potential PET-MAD, with every mass set to 25 u, under restraints that keep the channel whole, its back bonds free of anions, the anions apart and the film unpolarised. Then r²SCAN relaxed it for up to about eight steps at one k-point, with the channel's inner planes held, and lined up the two sides by the potentials at their atoms. The insulator's edges are medians over 6 cells of the glass alone, which PET-MAD quenched and r²SCAN relaxed. They are from PBE0 with 1/ε∞ of exact exchange, in one snapshot of PET-MAD's zero-point and 300 K vibrations. The channel's edges are HSE06's at r²SCAN's lattice, with the valence edge raised as spin–orbit coupling raises r²SCAN's. The code is our DFT code, but for the channel's lattice and spin–orbit shift and the glass's ε∞, which are VASP's.", "check_against_measurements": {"summary": "This method failed its check, against internal photoemission from one group on 12 channels and photoemission from seven groups on silicon. Between channels, a change in the insulator's conduction edge over the channel's valence edge was 0.68 eV off (root mean square), where 0.5 was allowed and predicting no change gives 0.70. A change of insulator was 0.69 eV off for electrons, against 0.64, and 0.87 for holes, against 0.92. Without silica, both were about twice as far off as predicting no change. Against internal photoemission, the conduction edges of insulators other than silica lay 0.5 eV too low on silicon, on average, and 0.5 eV too high on germanium. Barriers for holes were 0.7 eV too high on average, and Al₂O₃'s and HfO₂'s on silicon 0.9 to 2.3 eV too high. Nine of the alloy channels weren't compared, SiGe among them. The channel's gap, which the barrier for electrons subtracts, is unchecked, as are the density, the permittivity and the bonds.", "properties": {}}, "caveats": ["The potential feels no long-range field, and it sets where the ions near the interface end up, and so the interface's dipole. Melting eight pairs again in r²SCAN moved their mean barriers by up to 0.7 eV, and the standard errors leave that out.", "A stack has a gap if r²SCAN gives it over 0.3 eV at its one k-point. The others are averaged in, and the mean is unsound if they are the majority.", "By our own rule, a cell is partly crystallised if its cations' strongest Bragg peak is over half a perfect crystal's. Glassy ones have 0.15 to 0.4 of it, and some lie between.", "The hybrid's gaps of these glasses can miss those of real films by about 2 eV either way. Silica's is 9.9 eV against a measured 8.9 (Afanas'ev and Stesmans, 2000)."], "why_null": "On silicon, melts by this potential put the conduction edges of Al₂O₃, AlN and ZrO₂ 0.9 to 1.7 eV below those from internal photoemission, so such melts' barriers are left null where the cations are mostly Al or mostly Zr.", "against_photoemission": "This very pair wasn't compared. In the check's ZrO₂ on Si, the insulator's conduction edge over the channel's valence edge is 0.57 eV below the median of 3 series of measurements (whose values span 1.0 eV), and the barrier for holes is 0.30 eV above the median of 3 series of measurements (whose values span 0.6 eV). This design may miss by another amount.", "this_stack": {"electron_barrier_ev": null, "hole_barrier_ev": null, "r2scan_gap_at_one_k_point_ev": 1.295}, "mean_of_all_stacks": {"electron_barrier_ev": null, "hole_barrier_ev": null, "percent_with_a_gap": 100.0}, "partly_crystallised": false, "strongest_bragg_peak_of_the_cations": 0.383, "mean_atom_of_the_channel_faces": {"bonds_to_insulator_anions": 2.0, "bonds_to_insulator_cations": 0.0, "bonds_along_the_face": 0.0, "share_with_under_four_bonds": 0.0}, "largest_force_left_ev_angstrom": 0.519, "quench_ps": 14.4, "structure_from_learned_potential": {"lattice_angstrom": [[10.88, 0.0, 0.0], [0.0, 10.88, 0.0], [0.0, 0.0, 30.043]], "sites_fractional": [["Si", 0.978, 0.9716, 0.447], ["Si", 0.2705, 0.2682, 0.4581], ["Si", 0.0237, 0.5037, 0.4526], ["Si", 0.2232, 0.7141, 0.4508], ["Si", 0.5136, 0.0093, 0.4589], ["Si", 0.7261, 0.2088, 0.452], ["Si", 0.4729, 0.4823, 0.4578], ["Si", 0.7724, 0.7705, 0.4555], ["Si", 0.1287, 0.3644, 0.4077], ["Si", 0.3753, 0.1218, 0.4122], ["Si", 0.1224, 0.8623, 0.4059], ["Si", 0.3723, 0.6155, 0.4073], ["Si", 0.6203, 0.3698, 0.4133], ["Si", 0.867, 0.1129, 0.4042], ["Si", 0.6212, 0.8705, 0.4109], ["Si", 0.8736, 0.6177, 0.4115], ["Si", 0.9967, 0.2453, 0.3629], ["Si", 0.2496, 0.9986, 0.3645], ["Si", 0.9939, 0.742, 0.3619], ["Si", 0.2468, 0.4948, 0.3615], ["Si", 0.4979, 0.2479, 0.3644], ["Si", 0.7415, 0.9909, 0.3609], ["Si", 0.4977, 0.7463, 0.364], ["Si", 0.7453, 0.4955, 0.3655], ["Si", 0.125, 0.125, 0.3169], ["Si", 0.375, 0.375, 0.3169], ["Si", 0.125, 0.625, 0.3169], ["Si", 0.375, 0.875, 0.3169], ["Si", 0.625, 0.125, 0.3169], ["Si", 0.875, 0.375, 0.3169], ["Si", 0.625, 0.625, 0.3169], ["Si", 0.875, 0.875, 0.3169], ["Si", 0.0, 0.0, 0.2716], ["Si", 0.25, 0.25, 0.2716], ["Si", 0.0, 0.5, 0.2716], ["Si", 0.25, 0.75, 0.2716], ["Si", 0.5, 0.0, 0.2716], ["Si", 0.75, 0.25, 0.2716], ["Si", 0.5, 0.5, 0.2716], ["Si", 0.75, 0.75, 0.2716], ["Si", 0.125, 0.375, 0.2263], ["Si", 0.375, 0.125, 0.2263], ["Si", 0.125, 0.875, 0.2263], ["Si", 0.375, 0.625, 0.2263], ["Si", 0.625, 0.375, 0.2263], ["Si", 0.875, 0.125, 0.2263], ["Si", 0.625, 0.875, 0.2263], ["Si", 0.875, 0.625, 0.2263], ["Si", 0.0, 0.25, 0.1811], ["Si", 0.25, 0.0, 0.1811], ["Si", 0.0, 0.75, 0.1811], ["Si", 0.25, 0.5, 0.1811], ["Si", 0.5, 0.25, 0.1811], ["Si", 0.75, 0.0, 0.1811], ["Si", 0.5, 0.75, 0.1811], ["Si", 0.75, 0.5, 0.1811], ["Si", 0.125, 0.125, 0.1358], ["Si", 0.375, 0.375, 0.1358], ["Si", 0.125, 0.625, 0.1358], ["Si", 0.375, 0.875, 0.1358], ["Si", 0.625, 0.125, 0.1358], ["Si", 0.875, 0.375, 0.1358], ["Si", 0.625, 0.625, 0.1358], ["Si", 0.875, 0.875, 0.1358], ["Si", 0.9999, 0.0021, 0.0892], ["Si", 0.246, 0.2542, 0.0889], ["Si", 0.0043, 0.4979, 0.089], ["Si", 0.2503, 0.7515, 0.0906], ["Si", 0.4986, 0.9974, 0.0935], ["Si", 0.7509, 0.255, 0.0912], ["Si", 0.4997, 0.5029, 0.089], ["Si", 0.7521, 0.7476, 0.0894], ["Si", 0.1283, 0.3788, 0.0385], ["Si", 0.3754, 0.1216, 0.0498], ["Si", 0.1299, 0.879, 0.0448], ["Si", 0.3753, 0.6305, 0.0437], ["Si", 0.6339, 0.3843, 0.0448], ["Si", 0.8784, 0.1356, 0.0454], ["Si", 0.6191, 0.8732, 0.0477], ["Si", 0.8828, 0.6259, 0.0438], ["Si", 0.9796, 0.2728, 0.9937], ["Si", 0.2765, 0.9851, 0.0004], ["Si", 0.0253, 0.7375, 0.9996], ["Si", 0.2357, 0.5329, 0.9945], ["Si", 0.5203, 0.2307, 0.0099], ["Si", 0.7194, 0.0293, 0.0103], ["Si", 0.4807, 0.7745, 0.9976], ["Si", 0.7797, 0.4868, 0.9964], ["O", 0.6907, 0.1844, 0.8206], ["O", 0.9891, 0.4404, 0.5005], ["O", 0.3855, 0.0995, 0.6918], ["O", 0.4398, 0.3494, 0.6643], ["Zr", 0.334, 0.461, 0.6136], ["Zr", 0.5216, 0.4968, 0.7127], ["O", 0.6453, 0.5073, 0.6065], ["O", 0.5175, 0.8423, 0.78], ["Zr", 0.2686, 0.7211, 0.6582], ["O", 0.9525, 0.4163, 0.668], ["O", 0.2107, 0.2141, 0.5027], ["Zr", 0.5689, 0.9093, 0.616], ["O", 0.8533, 0.2566, 0.7514], ["O", 0.3758, 0.0208, 0.7815], ["O", 0.7823, 0.7015, 0.5953], ["O", 0.1002, 0.6322, 0.6413], ["Zr", 0.6578, 0.6506, 0.9026], ["Ta", 0.8636, 0.3657, 0.5378], ["Zr", 0.8137, 0.5328, 0.6388], ["Zr", 0.2012, 0.1096, 0.7963], ["O", 0.6271, 0.2824, 0.9081], ["O", 0.9662, 0.8078, 0.9569], ["O", 0.7768, 0.8053, 0.8894], ["O", 0.3778, 0.8802, 0.9867], ["O", 0.7224, 0.9609, 0.5842], ["O", 0.9267, 0.4842, 0.5867], ["O", 0.0185, 0.6747, 0.871], ["O", 0.874, 0.376, 0.9814], ["Zr", 0.4696, 0.9508, 0.7248], ["Zr", 0.0781, 0.2919, 0.6309], ["O", 0.0111, 0.7377, 0.5486], ["O", 0.9795, 0.2342, 0.5712], ["O", 0.1675, 0.6586, 0.7207], ["O", 0.1157, 0.0189, 0.7466], ["O", 0.9522, 0.9945, 0.5725], ["O", 0.4573, 0.3733, 0.5792], ["O", 0.1703, 0.4217, 0.5844], ["Zr", 0.0663, 0.5031, 0.7101], ["O", 0.7349, 0.7384, 0.5077], ["O", 0.5015, 0.0391, 0.8539], ["O", 0.2085, 0.1816, 0.5988], ["O", 0.7499, 0.2738, 0.5824], ["O", 0.739, 0.5594, 0.9514], ["O", 0.307, 0.5091, 0.9466], ["Zr", 0.8287, 0.1063, 0.6078], ["O", 0.5499, 0.3186, 0.7474], ["Zr", 0.9661, 0.3331, 0.7936], ["Zr", 0.3032, 0.2798, 0.7084], ["Zr", 0.9091, 0.6653, 0.8184], ["O", 0.6797, 0.1691, 0.6551], ["O", 0.2268, 0.0451, 0.9548], ["O", 0.6275, 0.6501, 0.7218], ["O", 0.8764, 0.8765, 0.4723], ["O", 0.2792, 0.2586, 0.8956], ["Zr", 0.5952, 0.3224, 0.6196], ["O", 0.5149, 0.5385, 0.7839], ["O", 0.9509, 0.1601, 0.6556], ["O", 0.3428, 0.4535, 0.7365], ["O", 0.3706, 0.3767, 0.4709], ["Zr", 0.1512, 0.8198, 0.7519], ["O", 0.7882, 0.768, 0.7728], ["O", 0.8547, 0.9624, 0.6663], ["O", 0.6015, 0.0812, 0.7458], ["O", 0.0753, 0.2094, 0.8285], ["Zr", 0.7951, 0.8031, 0.7062], ["O", 0.2535, 0.8077, 0.807], ["O", 0.2022, 0.4039, 0.6677], ["Zr", 0.8613, 0.8326, 0.5549], ["O", 0.6227, 0.1107, 0.4711], ["Ta", 0.7562, 0.2284, 0.874], ["Zr", 0.5103, 0.157, 0.8029], ["O", 0.4404, 0.2914, 0.9709], ["O", 0.8126, 0.25, 0.4938], ["O", 0.6813, 0.4077, 0.6794], ["O", 0.2345, 0.9693, 0.5636], ["O", 0.8674, 0.6481, 0.6863], ["O", 0.746, 0.4803, 0.5246], ["O", 0.23, 0.0153, 0.8523], ["Zr", 0.0933, 0.5942, 0.5772], ["O", 0.9818, 0.8555, 0.7178], ["O", 0.9645, 0.526, 0.7771], ["O", 0.6199, 0.1291, 0.9912], ["O", 0.3133, 0.8447, 0.7115], ["O", 0.7354, 0.6124, 0.8399], ["O", 0.5148, 0.7316, 0.8571], ["Zr", 0.693, 0.2319, 0.7192], ["O", 0.1365, 0.9339, 0.6519], ["O", 0.4715, 0.0575, 0.6057], ["O", 0.1241, 0.6089, 0.467], ["O", 0.517, 0.5603, 0.5012], ["Zr", 0.6348, 0.6165, 0.5494], ["O", 0.3665, 0.8579, 0.6251], ["Zr", 0.2955, 0.0459, 0.6321], ["O", 0.4554, 0.9458, 0.5028], ["Zr", 0.3761, 0.4307, 0.8025], ["O", 0.2997, 0.5329, 0.8493], ["O", 0.1282, 0.636, 0.9821], ["O", 0.5217, 0.7207, 0.9486], ["Zr", 0.4433, 0.3434, 0.9088], ["O", 0.3211, 0.2451, 0.7779], ["O", 0.2764, 0.7596, 0.498], ["Zr", 0.1126, 0.1028, 0.5434], ["Zr", 0.6173, 0.6911, 0.7907], ["O", 0.611, 0.879, 0.6817], ["O", 0.3982, 0.5916, 0.6639], ["O", 0.5301, 0.7715, 0.57], ["Zr", 0.371, 0.6313, 0.8988], ["O", 0.7718, 0.954, 0.968], ["O", 0.0476, 0.0346, 0.4874], ["O", 0.0285, 0.2148, 0.9473], ["O", 0.2947, 0.7979, 0.8913], ["Ta", 0.0234, 0.0132, 0.687], ["Zr", 0.1525, 0.1366, 0.9052], ["Zr", 0.4085, 0.891, 0.838], ["O", 0.4716, 0.3128, 0.8399], ["Ta", 0.8712, 0.9184, 0.9191], ["O", 0.522, 0.516, 0.8981], ["Zr", 0.3575, 0.8406, 0.5471], ["Zr", 0.1256, 0.8215, 0.8617], ["O", 0.2825, 0.6443, 0.5869], ["O", 0.029, 0.9602, 0.8919], ["O", 0.1105, 0.3531, 0.7474], ["O", 0.0215, 0.8113, 0.8032], ["O", 0.8686, 0.3468, 0.8528], ["O", 0.1632, 0.1683, 0.68], ["O", 0.8237, 0.0818, 0.8961]]}, "structure_after_r2scan": {"lattice_angstrom": [[10.88, 0.0, 0.0], [0.0, 10.88, 0.0], [0.0, 0.0, 30.043]], "sites_fractional": [["Si", 0.9736, 0.9771, 0.446], ["Si", 0.2739, 0.2746, 0.4562], ["Si", 0.0272, 0.5113, 0.4503], ["Si", 0.226, 0.7191, 0.4525], ["Si", 0.5156, 0.0149, 0.4545], ["Si", 0.724, 0.2132, 0.4485], ["Si", 0.4752, 0.4865, 0.4564], ["Si", 0.7645, 0.7727, 0.4538], ["Si", 0.1304, 0.3692, 0.407], ["Si", 0.3746, 0.1267, 0.4108], ["Si", 0.1218, 0.8653, 0.4076], ["Si", 0.3724, 0.6206, 0.4076], ["Si", 0.6199, 0.3745, 0.4118], ["Si", 0.8679, 0.1183, 0.4026], ["Si", 0.6196, 0.8725, 0.4086], ["Si", 0.8742, 0.6233, 0.4113], ["Si", 0.9994, 0.2485, 0.362], ["Si", 0.2492, 0.9994, 0.3643], ["Si", 0.9961, 0.745, 0.3618], ["Si", 0.2491, 0.4982, 0.3611], ["Si", 0.4988, 0.2498, 0.3633], ["Si", 0.7432, 0.9926, 0.36], ["Si", 0.4972, 0.7471, 0.3627], ["Si", 0.7477, 0.4977, 0.3648], ["Si", 0.125, 0.125, 0.3169], ["Si", 0.375, 0.375, 0.3169], ["Si", 0.125, 0.625, 0.3169], ["Si", 0.375, 0.875, 0.3169], ["Si", 0.625, 0.125, 0.3169], ["Si", 0.875, 0.375, 0.3169], ["Si", 0.625, 0.625, 0.3169], ["Si", 0.875, 0.875, 0.3169], ["Si", 0.0, 0.0, 0.2716], ["Si", 0.25, 0.25, 0.2716], ["Si", 0.0, 0.5, 0.2716], ["Si", 0.25, 0.75, 0.2716], ["Si", 0.5, 0.0, 0.2716], ["Si", 0.75, 0.25, 0.2716], ["Si", 0.5, 0.5, 0.2716], ["Si", 0.75, 0.75, 0.2716], ["Si", 0.125, 0.375, 0.2263], ["Si", 0.375, 0.125, 0.2263], ["Si", 0.125, 0.875, 0.2263], ["Si", 0.375, 0.625, 0.2263], ["Si", 0.625, 0.375, 0.2263], ["Si", 0.875, 0.125, 0.2263], ["Si", 0.625, 0.875, 0.2263], ["Si", 0.875, 0.625, 0.2263], ["Si", 0.0, 0.25, 0.1811], ["Si", 0.25, 0.0, 0.1811], ["Si", 0.0, 0.75, 0.1811], ["Si", 0.25, 0.5, 0.1811], ["Si", 0.5, 0.25, 0.1811], ["Si", 0.75, 0.0, 0.1811], ["Si", 0.5, 0.75, 0.1811], ["Si", 0.75, 0.5, 0.1811], ["Si", 0.125, 0.125, 0.1358], ["Si", 0.375, 0.375, 0.1358], ["Si", 0.125, 0.625, 0.1358], ["Si", 0.375, 0.875, 0.1358], ["Si", 0.625, 0.125, 0.1358], ["Si", 0.875, 0.375, 0.1358], ["Si", 0.625, 0.625, 0.1358], ["Si", 0.875, 0.875, 0.1358], ["Si", 0.9997, 0.0016, 0.0895], ["Si", 0.2459, 0.2529, 0.0888], ["Si", 0.0033, 0.4975, 0.0887], ["Si", 0.2491, 0.7518, 0.0903], ["Si", 0.4974, 0.9965, 0.0931], ["Si", 0.7495, 0.2556, 0.0915], ["Si", 0.4991, 0.5026, 0.0891], ["Si", 0.7512, 0.7474, 0.0894], ["Si", 0.1254, 0.3755, 0.038], ["Si", 0.3715, 0.1183, 0.0489], ["Si", 0.1258, 0.8774, 0.0439], ["Si", 0.3728, 0.6281, 0.0435], ["Si", 0.6293, 0.3817, 0.0445], ["Si", 0.8762, 0.1343, 0.0463], ["Si", 0.6163, 0.8699, 0.047], ["Si", 0.8794, 0.6242, 0.0433], ["Si", 0.9733, 0.2697, 0.9944], ["Si", 0.271, 0.982, 0.9993], ["Si", 0.0219, 0.7342, 0.999], ["Si", 0.2315, 0.5304, 0.9952], ["Si", 0.5172, 0.227, 0.0096], ["Si", 0.7174, 0.0292, 0.0119], ["Si", 0.4745, 0.7725, 0.9972], ["Si", 0.775, 0.4834, 0.997], ["O", 0.6669, 0.1828, 0.8204], ["O", 0.9881, 0.4464, 0.4974], ["O", 0.4049, 0.0949, 0.6831], ["O", 0.4334, 0.3543, 0.6577], ["Zr", 0.3384, 0.4736, 0.6124], ["Zr", 0.4915, 0.508, 0.7128], ["O", 0.7004, 0.5253, 0.6112], ["O", 0.5028, 0.8461, 0.7804], ["Zr", 0.2374, 0.7343, 0.6509], ["O", 0.9712, 0.4525, 0.6687], ["O", 0.2131, 0.2167, 0.5005], ["Zr", 0.5694, 0.9159, 0.6144], ["O", 0.8227, 0.2622, 0.7524], ["O", 0.3536, 0.0196, 0.7774], ["O", 0.7989, 0.7252, 0.5878], ["O", 0.063, 0.6668, 0.622], ["Zr", 0.6461, 0.641, 0.9029], ["Ta", 0.8626, 0.3686, 0.5341], ["Zr", 0.867, 0.5935, 0.631], ["Zr", 0.1754, 0.1184, 0.794], ["O", 0.6085, 0.277, 0.9081], ["O", 0.9599, 0.7991, 0.9555], ["O", 0.7551, 0.7995, 0.8923], ["O", 0.3729, 0.878, 0.9848], ["O", 0.7224, 0.9761, 0.5855], ["O", 0.9538, 0.4766, 0.5822], ["O", 0.9953, 0.6756, 0.8681], ["O", 0.8695, 0.3739, 0.9811], ["Zr", 0.4542, 0.9458, 0.7232], ["Zr", 0.0627, 0.3356, 0.6189], ["O", 0.0072, 0.7492, 0.5358], ["O", 0.9795, 0.2432, 0.5638], ["O", 0.1362, 0.6579, 0.7115], ["O", 0.0902, 0.016, 0.7485], ["O", 0.9525, 0.0054, 0.5743], ["O", 0.4941, 0.4444, 0.5804], ["O", 0.1855, 0.4346, 0.5776], ["Zr", 0.0968, 0.4727, 0.7178], ["O", 0.7239, 0.7435, 0.5056], ["O", 0.475, 0.0357, 0.8533], ["O", 0.1956, 0.1908, 0.6006], ["O", 0.7569, 0.2856, 0.5829], ["O", 0.7297, 0.5536, 0.9516], ["O", 0.3009, 0.5034, 0.9468], ["Zr", 0.8302, 0.1178, 0.61], ["O", 0.4989, 0.3092, 0.7429], ["Zr", 0.9415, 0.3242, 0.7961], ["Zr", 0.3167, 0.2662, 0.7051], ["Zr", 0.8921, 0.6573, 0.8147], ["O", 0.6772, 0.1908, 0.6546], ["O", 0.2164, 0.038, 0.9533], ["O", 0.581, 0.6599, 0.7236], ["O", 0.8651, 0.885, 0.4699], ["O", 0.2636, 0.2517, 0.895], ["Zr", 0.6184, 0.3598, 0.6236], ["O", 0.4919, 0.5317, 0.7834], ["O", 0.9748, 0.1822, 0.6504], ["O", 0.2974, 0.4525, 0.7367], ["O", 0.3727, 0.3823, 0.4715], ["Zr", 0.1333, 0.8157, 0.7478], ["O", 0.7677, 0.7673, 0.7728], ["O", 0.8486, 0.0064, 0.6705], ["O", 0.5834, 0.0804, 0.7467], ["O", 0.0501, 0.1998, 0.8328], ["Zr", 0.7853, 0.8403, 0.7094], ["O", 0.2356, 0.7993, 0.8032], ["O", 0.1996, 0.3864, 0.6649], ["Zr", 0.8671, 0.8548, 0.5467], ["O", 0.6247, 0.1136, 0.4687], ["Ta", 0.7346, 0.2184, 0.8743], ["Zr", 0.4864, 0.1522, 0.8027], ["O", 0.4332, 0.285, 0.9707], ["O", 0.8066, 0.2564, 0.4913], ["O", 0.6481, 0.415, 0.6885], ["O", 0.2304, 0.9767, 0.5621], ["O", 0.8178, 0.6864, 0.6836], ["O", 0.7494, 0.4901, 0.5243], ["O", 0.2089, 0.0103, 0.8478], ["Zr", 0.1046, 0.6085, 0.5594], ["O", 0.973, 0.8651, 0.7114], ["O", 0.9664, 0.5124, 0.7796], ["O", 0.6189, 0.1271, 0.9908], ["O", 0.2928, 0.8452, 0.7092], ["O", 0.7196, 0.6078, 0.8379], ["O", 0.495, 0.7275, 0.8553], ["Zr", 0.6652, 0.2362, 0.7196], ["O", 0.1268, 0.9356, 0.6477], ["O", 0.4575, 0.0417, 0.5935], ["O", 0.1315, 0.6084, 0.4706], ["O", 0.5233, 0.5674, 0.4986], ["Zr", 0.6335, 0.6163, 0.5497], ["O", 0.3576, 0.8593, 0.6252], ["Zr", 0.2874, 0.0479, 0.6285], ["O", 0.4566, 0.9521, 0.4986], ["Zr", 0.3556, 0.4243, 0.8031], ["O", 0.2852, 0.5255, 0.8511], ["O", 0.127, 0.6351, 0.9813], ["O", 0.5108, 0.7157, 0.9476], ["Zr", 0.424, 0.341, 0.9096], ["O", 0.3058, 0.2421, 0.7786], ["O", 0.2761, 0.7633, 0.5008], ["Zr", 0.1128, 0.1127, 0.5418], ["Zr", 0.5952, 0.6899, 0.7908], ["O", 0.6062, 0.8929, 0.6814], ["O", 0.3677, 0.5976, 0.6643], ["O", 0.5313, 0.775, 0.5711], ["Zr", 0.359, 0.6307, 0.8989], ["O", 0.7763, 0.9537, 0.9705], ["O", 0.0337, 0.0371, 0.4892], ["O", 0.0172, 0.2076, 0.9477], ["O", 0.2736, 0.7922, 0.888], ["Ta", 0.0297, 0.0312, 0.6851], ["Zr", 0.136, 0.1291, 0.9042], ["Zr", 0.3859, 0.8878, 0.8355], ["O", 0.4543, 0.3103, 0.84], ["Ta", 0.8587, 0.9098, 0.9193], ["O", 0.5084, 0.5122, 0.8968], ["Zr", 0.3658, 0.8596, 0.5456], ["Zr", 0.1067, 0.8191, 0.8573], ["O", 0.2752, 0.6559, 0.5856], ["O", 0.0128, 0.9545, 0.8899], ["O", 0.0887, 0.3117, 0.7521], ["O", 0.0035, 0.8025, 0.7984], ["O", 0.8453, 0.3396, 0.8546], ["O", 0.184, 0.1408, 0.6871], ["O", 0.8021, 0.0693, 0.8944]]}, "definitions": "The barrier for holes is the channel's valence edge less the insulator's, and that for electrons is the insulator's conduction edge less the channel's. By our own rule, the glass's valence edge passes over one filled level for every 20 anions, which in oxides usually puts it 0.2 to 0.7 eV under the highest, and with nitrogen can put it further. Its conduction edge passes over up to as many empty levels that are spread over fewer than ten atoms.", "run_times": ["r²SCAN and HSE06 on the channel's crystal in our DFT code (8 atoms): 26 s on 16 vCPUs (Intel Xeon).", "melt, quench and vibrations of the glass with PET-MAD, 6 runs (107 atoms): 2,308 to 2,404 s each on 4 vCPUs (AMD EPYC).", "r²SCAN relaxation of the glass in our DFT code, 6 runs (107 atoms): 113 to 614 s each on 16 vCPUs (AMD EPYC, Intel Xeon).", "levels of the glass in our DFT code, once with HSE06 and twice with dielectric-dependent PBE0, 6 runs (107 atoms): 336 to 632 s each on 16 vCPUs (AMD EPYC, Intel Xeon).", "melt and quench of the insulator on the channel with PET-MAD, 10 runs (214 atoms): 553 to 1,282 s each on 16 vCPUs (AMD EPYC, Intel Xeon).", "r²SCAN relaxation of the stack in our DFT code, 10 runs (214 atoms): 84 to 175 s each on 16 vCPUs (AMD EPYC, Intel Xeon)."]}